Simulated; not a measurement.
{"formula": "Rb2NiF6", "space_group": "Fm-3m", "property": "electric field gradients and quadrupole couplings", "method": {"name": "r²SCAN+U (U = 2.4 eV on Ni)", "program": "dft", "known_error": "In our tests on 74 crystals, none a known magnet or with a U, 83 quadrupole couplings lay typically 10% from the measured ones, but small ones can be far off, and in four salts with nearly degenerate d orbitals Fe's Mössbauer splittings were mostly 1.6 to 3 times too large."}, "notes": ["The gradients are for atoms at rest. Vzz is the tensor's principal value of largest size.", "The remaining notes are on the crystal's structure and ground state.", "In a compound of low-spin Fe, Co or Ni without moments, the gap in r²SCAN+U can be too wide as well as too narrow."], "structure": {"cell": {"a": 8.408}, "sites": [["Rb", "8c", 0.25, 0.25, 0.25], ["Ni", "4a", 0, 0, 0], ["F", "24e", 0.2117, 0, 0]], "relaxed_in": "r²SCAN+U (U = 2.4 eV on Ni)", "starting_structure": "a measured one from the Crystallography Open Database"}, "values": {"sites": {"Rb": {"Vzz_1e21_V_per_m2": 0.0}, "Ni": {"Vzz_1e21_V_per_m2": 0.0}, "F": {"Vzz_1e21_V_per_m2": 21.5, "asymmetry": 0.0, "Vzz_axis": "along ⟨100⟩ (towards a neighbouring Ni)"}}}, "ground_state": {"method": "r²SCAN+U", "program": "dft", "energy_above_hull_meV_per_atom": 0, "magnetic_order": "none"}, "notes_on_the_results": {"notes": ["Among the atoms of F, Vzz lies along 3 different directions.", "By Löwdin's projections, F's p orbital along the axis of Vzz holds 1.65 electrons, and the two across it 1.98 each on average. These counts move charge from anions to cations, so they compare only between sites with like neighbours, and to about 0.03 electron. In our tests such counts followed large changes of a gradient, but not always those of about 10%."]}, "run_times": {"this_property": ["r²SCAN+U single point with electric field gradients (9 atoms, 7×7×7 k-mesh): 8 s on 4 vCPUs (AMD EPYC).", "r²SCAN+U single point (9 atoms, 7×7×7 k-mesh): 10 s on 4 vCPUs (AMD EPYC).", "Together these used 72 vCPU-seconds."]}}